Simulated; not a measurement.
{"formula": "VH2P3O10", "space_group": "P2_1/c", "property": "magnetic ordering temperature, exchange couplings and magnons", "method": {"name": "r²SCAN+U (U = 1 eV on V) fit to collinear orders' energies, with a classical Monte Carlo", "program": "The DFT code and UppASD 6.0.2", "known_error": "On oxides and fluorides with a U it was mostly too low, and came within a quarter of the measured ordering temperature for 7 of 9 in our first test but only 1 of 11 in a second, where it gave 0.1 to 2 times the measured one, and it was far too high for a ferromagnetic iodide."}, "notes": ["These values belong to the calculated collinear order, which may well not be the real one, and another order would have others.", "The couplings are from the energies of collinear orders, with the relaxed crystal held. 14 runs were made, in cells of up to 128 atoms. The k-meshes have 8 to 12 points.", "The Curie–Weiss temperature is much rougher than an ordering temperature, and can have the wrong sign where couplings compete.", "A coupling's neighbours are the number of such pairs that an atom of its first site has, on average.", "With the same couplings, quantum spins S would have mean-field and Curie–Weiss temperatures (S + 1)/S times as large as these classical ones.", "With a U the couplings and magnons may still be too strong. Classical spins order too low, which can hide that in the temperature.", "The remaining notes are on the crystal's structure and ground state.", "In our tests on oxides, the gap in r²SCAN with a U missed measured ones by 0.5 eV on average, and was about as often too wide as too narrow.", "r²SCAN+U can choose the wrong magnetic order, or give one to a crystal that really has none."], "caution": "The crystal's structure or ground state is in some doubt; see the notes after the results.", "structure": {"cell": {"a": 7.393, "b": 8.873, "c": 12.409, "beta": 113.28}, "sites": [["V", "4e", 0.25, 0.0716, 0.2086], ["H", "4e", 0.2452, 0.6812, 0.8874], ["H", "4e", 0.2191, 0.1432, 0.4424], ["P", "4e", 0.1455, 0.1083, 0.7934], ["P", "4e", 0.2112, 0.6191, 0.4782], ["P", "4e", 0.3509, 0.1094, 0.6329], ["O", "4e", 0.0086, 0.1396, 0.076], ["O", "4e", 0.0713, 0.5761, 0.7506], ["O", "4e", 0.2021, 0.2283, 0.3169], ["O", "4e", 0.2005, 0.0857, 0.5054], ["O", "4e", 0.2278, 0.0411, 0.7039], ["O", "4e", 0.2626, 0.0202, 0.9105], ["O", "4e", 0.3038, 0.5827, 0.6056], ["O", "4e", 0.3201, 0.7422, 0.9564], ["O", "4e", 0.3974, 0.2272, 0.1652], ["O", "4e", 0.4717, 0.5109, 0.8417]], "relaxed_in": "r²SCAN+U (U = 1 eV on V)", "starting_structure": "a measured one from the Crystallography Open Database"}, "values": {"curie_temperature_K": 1.7, "mean_field_temperature_K": 2.8, "curie_weiss_temperature_K": 2.8, "model_keeps_the_order": true, "magnon_bandwidth_meV": 1.5, "spin_wave_stiffness_meV_Å2": 2.8, "exchange_stiffness_pJ_per_m": 0.01, "mean_spins_with_what_they_induce_μB": {"V": 2.0}, "chief_couplings": [{"pair": "V–V", "distance_Å": 5.19, "neighbours": 1, "J_meV": 0.28}, {"pair": "V–V", "distance_Å": 5.6, "neighbours": 2, "J_meV": 0.17}, {"pair": "V–V", "distance_Å": 6.12, "neighbours": 2, "J_meV": 0.05}, {"pair": "V–V", "distance_Å": 6.81, "neighbours": 1, "J_meV": 0.01}, {"pair": "V–V", "distance_Å": 7.39, "neighbours": 2, "J_meV": -0.01}]}, "ground_state": {"method": "r²SCAN+U", "program": "dft", "energy_above_hull_meV_per_atom": 0, "magnetic_order": "ferromagnetic", "kind_of_order_is_decided_in_this_method": false}, "notes_on_the_results": {"notes": ["They are fitted to E = −Σ J e·e over pairs of unit vectors, so a positive J favours parallel spins. There are 7 couplings, out to 7.6 Å, which take in those of longer bonds. Of the couplings, 2 are too small to tell from none, and taken as none. The fit misses the energies by 0.00 meV per spin, where those energies span 0.74 meV per spin.", "All of one atom's couplings add up to: V +0.72 meV.", "In the model this order is stable against every small turn, so no spiral, canting or other order lies lower.", "The magnons are from linear spin-wave theory without anisotropy. Their stiffness is the geometric mean of three principal values that run from 1.2 to 4.4 meV Å².", "The remaining notes are on the crystal's structure and ground state.", "The magnetic order is undecided, since the lowest states are too close to rank with confidence.", "The gap depends on the order: in r²SCAN+U and on the same k-points, another state, with opposed spins and no net moment, has a gap that is 0.05 eV wider."]}, "run_times": {"this_property": ["r²SCAN+U single point, 14 runs (spin-polarised): from 15 s (64 atoms, 12 k-points) to 66 s (128 atoms, 9 k-points) on 16 vCPUs (AMD EPYC), summing to 8.5 min.", "UppASD, classical Heisenberg Monte Carlo temperature scan with the model's ground state and spin waves (4 spins and 16 couplings per cell, supercells of some thousands of spins): 17 s on 16 vCPUs (AMD EPYC).", "Together these used 2.3 vCPU-hours."]}}